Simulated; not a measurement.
{"formula": "BaOsO3", "space_group": "Pm-3m", "property": "surface energy and work function", "of": {"face": "(1 0 0)", "terminations": ["OsO2, with BaO at 1.99 Å beneath it as cut", "BaO, with OsO2 at 1.99 Å beneath it as cut"]}, "method": {"name": "r²SCAN on a slab", "program": "dft", "known_error": "In our r²SCAN tests on four faces of Fe and Ni, work functions were 0.25 to 1.0 eV too low, and Fe's mean surface energy matched measurement; other magnets' are untested."}, "notes": ["The slab was started in the crystal's magnetic order, and no other was tried at the face.", "The surface stress is rough: in our test on one face of a metal, it went from 0.8 to 1.9 N/m with the mesh and the thickness.", "The moments are sizes, for each element's outermost atoms, however deep those lie. Each is within a sphere whose radius is about 0.4 of its atom's shortest bond, so a change in that bond at the face changes the value by that alone.", "The cut breaks 24.4 Ba–O (2.84 Å) and 6.1 Os–O (1.99 Å) bonds per nm², for the two new faces together.", "The slab's two sides differ, so its energy and stress are their means, and any pair of numbers is in the order of the terminations.", "The slab is bare and stoichiometric. A learned potential (PET-OMat) chose its cut and starting positions, from which r²SCAN relaxed it, with its middle held. A reconstruction may have been missed, and no other thickness was tried.", "The values leave out spin–orbit coupling.", "The remaining notes are on the crystal's structure and ground state.", "A real form can lie above another if it is made at high pressure or temperature. DFT can also misrank two forms, as r²SCAN puts rutile above anatase, and hcp Co above bcc.", "Without a U, r²SCAN can turn an insulating oxide or halide with moments into a metal.", "The magnetic orders were compared without spin–orbit coupling, which is strong on Os, and can change which is lowest.", "r²SCAN can give a metal moments that are too large, or that the real one lacks, and can choose the wrong order."], "caution": "Some of these results are doubtful; see the notes after them.", "values": {"mean_surface_energy_J_per_m2": 1.28, "work_function_eV": [5.97, 1.11], "mean_tensile_surface_stress_averaged_over_directions_N_per_m": 8.8, "outer_atoms_move_out_from_slab_middle_A": [{"O": 0.73, "Os": 0.79}, {"Ba": -0.07, "O": 0.04}], "moment_within_spheres_of_topmost_atoms_μB": [{"Os": 0.01}, {"Os": 0.92}], "their_moment_within_spheres_in_the_crystal_μB": [{"Os": 0.85}, {"Os": 0.85}]}, "structure": {"cell": {"a": 4.027}, "sites": [["Ba", "1a", 0, 0, 0], ["Os", "1b", 0.5, 0.5, 0.5], ["O", "3c", 0, 0.5, 0.5]], "relaxed_in": "r²SCAN", "starting_structure": "a calculated one from the Materials Project", "slab": {"atoms": 20, "thickness_A": 15.9, "surface_cell": {"a": 4.05, "b": 4.05, "gamma": 90.0}}}, "ground_state": {"method": "r²SCAN", "program": "dft", "energy_above_hull_meV_per_atom": 96, "magnetic_order": "antiferromagnetic"}, "notes_on_the_results": {"notes": ["A work function as low as this is doubtful, and the real one is probably higher.", "The remaining notes are on the crystal's structure and ground state.", "Another structure of this formula, one built by analogy with a form of BaRuO₃, in space group P6_3/mmc, lies 46 meV per atom below the crystal.", "In its magnetic order, a distortion strains the crystal by up to 1.2%, which is averaged out in the structure that is given.", "Spin–orbit coupling takes the ground state's density of states at the Fermi level from 0.20 to 0.41 per eV per atom.", "By the formula's charges, its Os has four 5d electrons, and in an octahedron spin–orbit coupling usually leaves such an ion with no moment (J = 0). So the real crystal may well have no moments on Os, and no order of them. In our tests K₂OsBr₆ and Ba₂YIrO₆ kept their moments even with the coupling, though both are really non-magnetic (Warzanowski et al., doi:10.1103/PhysRevB.108.125120, 2023; and Hammerath et al., arXiv:1707.06027, 2017)."]}, "run_times": {"this_property": ["The learned potential PET-OMat, first guess at the structure, which DFT may not use (20 atoms): 12 s on 4 vCPUs (AMD EPYC).", "The learned potential PET-OMat, screening and relaxations of candidate slabs, 5 runs: from 8 s (at most 96 atoms) to 3.0 min (at most 159 atoms, 1 face) on 16 vCPUs, summing to 8.4 min.", "r²SCAN relaxation in a fixed cell, with its SCF unconverged (80 atoms, 21 k-points, spin-polarised, cell with vacuum): 2.9 min on one H100 GPU.", "r²SCAN relaxation in a fixed cell, with its SCF unconverged (80 atoms, 21 k-points, spin-polarised, cell with vacuum): 2.3 h on 16 vCPUs (AMD EPYC).", "r²SCAN relaxation in a fixed cell, out of memory (80 atoms, 21 k-points, spin-polarised, cell with vacuum): 8 s on 32 vCPUs (AMD EPYC).", "r²SCAN relaxation in a fixed cell (20 atoms, 81 k-points, spin-polarised, cell with vacuum, 5 steps): 96 s on 4 vCPUs (AMD EPYC).", "r²SCAN relaxation in a fixed cell (100 atoms, 14 k-points, spin-polarised, cell with vacuum, 8 steps): 6.9 min on 16 vCPUs (AMD EPYC).", "r²SCAN single point, 2 runs (20 atoms, spin-polarised): 81 s (980 k-points) and 5.9 min (196 k-points, cell with vacuum) on 4 vCPUs.", "r²SCAN single point, 2 runs (spin-polarised): 2.7 min (20 atoms, 840 k-points) and 5.4 min (100 atoms, 30 k-points, cell with vacuum) on 16 vCPUs.", "Together these used 43 vCPU-hours and 2.9 min of an H100.", "These runs were for 3 cuts of its faces together."]}}